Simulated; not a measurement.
{"conductor": "Rh (fcc)", "boundary": "Σ11 (113)[1-10] symmetric tilt boundary", "disorientation_deg": 50.5, "guest": "N", "series": ["The resistance that guests add to the Σ11 (113)[1-10] symmetric tilt boundary of Rh (fcc)", "The resistance that N adds to conductors' grain boundaries"], "method": "Landauer transmission at zero bias between two semi-infinite perfect crystals, from plane-wave PAW DFT in our DFT code, in r²SCAN, PBEsol and LAK (the meta-GGA of Lebeda, Aschebrock and Kümmel), all on one structure. The junction's potential comes from a slab of 46 atoms, with about 15 Å or more of each crystal, k-points that span 38 Å or more, a Gaussian smearing of 0.1 eV and no search for lower electronic states. Each crystal's potential comes from a bulk run of its own. The plane waves fade out smoothly around 510 eV in r²SCAN, 480 eV in PBEsol and 570 eV in LAK. The conductance per area, G, is averaged over the electrons' energies at 300 K, with the atoms at rest, and is summed over 1,202 inequivalent k-points in r²SCAN, which the program refined. With G₁ and G₂ the perfect crystals' ballistic conductances, the specific resistance is 1/G − (1/G₁ + 1/G₂)/2, a formula that takes the arriving electrons' directions to be randomised. 1 fΩ m² is 10⁻¹⁵ Ω m². Those sizes and methods are of the cell with 8.35 guests per nm². The clean boundary has the same cutoffs, in its own repeat.", "structure_found_by": "The clean boundary is flat, ordered and at 0 K. 3,020 trials on interatomic potentials, ranked by the learned potential PET-MAD, proposed its forms. r²SCAN relaxed the best in a periodic bicrystal, whose boundaries are about 14 Å apart, and this is the lowest that ended soundly, or the simplest that ties with it. It was then set between two perfect crystals at r²SCAN's lattice, which were held at the offset of that bicrystal's grains, and r²SCAN relaxed the 22 Å between them again, in a slab with about 7 Å or more of each. At 1.19 guests per nm², a learned potential proposed the guest's sites, r²SCAN relaxed 7 of them, and the lowest sound one was taken. Each denser cell starts from that site in a smaller repeat, with no new search, so it needn't be the lowest form at its coverage, and whether it would form wasn't calculated. Every cell was relaxed as a bicrystal with guests at one of its two boundaries, whose grains could part and slide, and then between perfect crystals as the clean one was. The guests are an ordered array, and not a random one. The dilute guest had no moment over 0.1 μB, so no cell has spin.", "tests": "On 15 ordered grain boundaries in 11 conductors, 25 Å of each crystal in the slab changed the resistance by at most 0.5%. Relaxing a region about 10 Å thicker around each of those boundaries changed its resistance by at most 2%. As a second code, SIESTA with TBtrans repeated 200 of our smaller ordered boundaries in PBEsol, on the same structures and by the same formula. Of those, 95 had a guest, and 183 were drawn at random. It gave no result on 2 more. Our DFT code's whole resistance differed from SIESTA's by a median 1.3%, and by at most 20%. In seven null tests, in which the guest was the host's own atom in a shaken supercell, the resistance came within 1.5% of the clean boundary's, and our margin for a real change is twice that. Without the refined run, what the guests add in the main method moved by a median 0.2% of the clean boundary's resistance, and by at most 3%, in 51 cells of 19 cases. A null test at copper's coherent twin was then 3.6% off, so without that run the margin is 7% at a boundary that reflects under a tenth.", "lab_check": "We found no usable measurement of what a known amount of an impurity adds to a boundary's resistance. On elemental metals' clean boundaries this method missed its lab check, as in earlier studies, since real polycrystals resisted up to several times as much.", "the_dilute_site": {"about": "In r²SCAN, PBEsol and RPBE, on r²SCAN's structures, scaled to each method's lattice, at a fixed length and at 0 K. A negative energy favours the boundary over the guest's lowest site in the bulk. In 20 tests, twice the area moved such an energy by about 0.04 eV on average (3 to 6% of the mean size), and by 0.2 eV at most. The lab check above isn't of these energies.", "sort": "an added atom", "distance_from_the_boundary's_plane_A": 0.0, "segregation_energy_eV": {"r²SCAN": -0.52, "PBEsol": -0.44, "RPBE": -0.42}}, "by_coverage": [{"guests_per_nm2": 1.19, "guests'_spacing_along_their_rows_and_between_those_A": [8.9, 9.4], "doubts": ["Some of these results are doubtful; see the notes after them."], "results": {"r²SCAN": {"specific_resistance_fOhm_m2": 0.236, "conductance_per_fOhm_m2": 1.517, "perfect_crystal's_ballistic_conductance_per_fOhm_m2": 2.36, "percent_of_channels_reflected": 35.8, "program's_estimate_of_the_k_sum's_error_in_the_conductance_percent": 0.8}, "PBEsol": {"specific_resistance_fOhm_m2": 0.241, "conductance_per_fOhm_m2": 1.499, "perfect_crystal's_ballistic_conductance_per_fOhm_m2": 2.35, "percent_of_channels_reflected": 36.1, "program's_estimate_of_the_k_sum's_error_in_the_conductance_percent": 0.9}, "LAK": {"specific_resistance_fOhm_m2": 0.231, "conductance_per_fOhm_m2": 1.535, "perfect_crystal's_ballistic_conductance_per_fOhm_m2": 2.38, "percent_of_channels_reflected": 35.4, "program's_estimate_of_the_k_sum's_error_in_the_conductance_percent": 0.8}}, "clean_boundary's_specific_resistance_fOhm_m2": {"r²SCAN": 0.194, "PBEsol": 0.201, "LAK": 0.186}, "added_resistance_fOhm_m2": {"r²SCAN": 0.042, "PBEsol": 0.04, "LAK": 0.045}, "added_as_percent_of_the_clean": {"r²SCAN": 22, "PBEsol": 20, "LAK": 24}, "agreement": "All 3 methods with a value have it raise the resistance, by 20% to 24%.", "in_r²SCAN": {"guest's_neighbours_within_1.25_times_its_shortest_bonds_A": {"Rh": [1.91, 1.98, 1.98, 1.98, 1.98]}, "widening_over_the_clean_boundary_A": 0.06, "grains'_slide_from_the_start_A": 0.0, "largest_change_in_a_distance_under_3.5_A_from_the_start_A": 0.01, "guest's_Bader_charge_e": -0.87}, "notes_on_the_results": {"doubts": ["In r²SCAN and PBEsol and LAK this cell or the clean one lacks the second, refined self-consistent run, so their difference is less sure."]}}, {"guests_per_nm2": 2.78, "guests'_spacing_along_their_rows_and_between_those_A": [6.0, 6.0], "doubts": ["Some of these results are doubtful; see the notes after them."], "results": {"r²SCAN": {"specific_resistance_fOhm_m2": 0.275, "conductance_per_fOhm_m2": 1.432, "perfect_crystal's_ballistic_conductance_per_fOhm_m2": 2.36, "percent_of_channels_reflected": 39.3, "program's_estimate_of_the_k_sum's_error_in_the_conductance_percent": 0.8}, "PBEsol": {"specific_resistance_fOhm_m2": 0.278, "conductance_per_fOhm_m2": 1.42, "perfect_crystal's_ballistic_conductance_per_fOhm_m2": 2.34, "percent_of_channels_reflected": 39.4, "program's_estimate_of_the_k_sum's_error_in_the_conductance_percent": 0.8}, "LAK": {"specific_resistance_fOhm_m2": 0.271, "conductance_per_fOhm_m2": 1.448, "perfect_crystal's_ballistic_conductance_per_fOhm_m2": 2.38, "percent_of_channels_reflected": 39.2, "program's_estimate_of_the_k_sum's_error_in_the_conductance_percent": 0.8}}, "clean_boundary's_specific_resistance_fOhm_m2": {"r²SCAN": 0.194, "PBEsol": 0.201, "LAK": 0.186}, "added_resistance_fOhm_m2": {"r²SCAN": 0.081, "PBEsol": 0.076, "LAK": 0.085}, "added_as_percent_of_the_clean": {"r²SCAN": 42, "PBEsol": 38, "LAK": 46}, "agreement": "All 3 methods with a value have it raise the resistance, by 38% to 46%.", "in_r²SCAN": {"guest's_neighbours_within_1.25_times_its_shortest_bonds_A": {"Rh": [1.91, 1.98, 1.98, 1.98, 1.98]}, "widening_over_the_clean_boundary_A": 0.15, "grains'_slide_from_the_start_A": 0.0, "largest_change_in_a_distance_under_3.5_A_from_the_start_A": 0.11, "guest's_Bader_charge_e": -0.87}, "notes_on_the_results": {"doubts": ["In r²SCAN and PBEsol and LAK this cell or the clean one lacks the second, refined self-consistent run, so their difference is less sure."]}}, {"guests_per_nm2": 8.35, "guests'_spacing_along_their_rows_and_between_those_A": [2.7, 4.5], "doubts": ["Some of these results are doubtful; see the notes after them."], "results": {"r²SCAN": {"specific_resistance_fOhm_m2": 0.517, "conductance_per_fOhm_m2": 1.061, "perfect_crystal's_ballistic_conductance_per_fOhm_m2": 2.35, "percent_of_channels_reflected": 54.9, "program's_estimate_of_the_k_sum's_error_in_the_conductance_percent": 0.7}, "PBEsol": {"specific_resistance_fOhm_m2": 0.515, "conductance_per_fOhm_m2": 1.061, "perfect_crystal's_ballistic_conductance_per_fOhm_m2": 2.34, "percent_of_channels_reflected": 54.7, "program's_estimate_of_the_k_sum's_error_in_the_conductance_percent": 0.7}, "LAK": {"specific_resistance_fOhm_m2": 0.514, "conductance_per_fOhm_m2": 1.071, "perfect_crystal's_ballistic_conductance_per_fOhm_m2": 2.38, "percent_of_channels_reflected": 55.0, "program's_estimate_of_the_k_sum's_error_in_the_conductance_percent": 0.7}}, "clean_boundary's_specific_resistance_fOhm_m2": {"r²SCAN": 0.194, "PBEsol": 0.201, "LAK": 0.186}, "added_resistance_fOhm_m2": {"r²SCAN": 0.323, "PBEsol": 0.314, "LAK": 0.328}, "added_as_percent_of_the_clean": {"r²SCAN": 167, "PBEsol": 156, "LAK": 176}, "agreement": "All 3 methods with a value have it raise the resistance, by 156% to 176%.", "in_r²SCAN": {"guest's_neighbours_within_1.25_times_its_shortest_bonds_A": {"Rh": [1.86, 2.03, 2.03, 2.03, 2.03]}, "widening_over_the_clean_boundary_A": 0.51, "grains'_slide_from_the_start_A": 0.01, "largest_change_in_a_distance_under_3.5_A_from_the_start_A": 0.27, "guest's_Bader_charge_e": -0.86}, "notes_on_the_results": {"doubts": ["In r²SCAN and PBEsol and LAK this cell or the clean one lacks the second, refined self-consistent run, so their difference is less sure."]}}], "the_boundary": {"about": "In r²SCAN, for the clean boundary in the periodic bicrystal. A bond joins atoms within 3.24 Å. An atom is disturbed if its neighbours lie, as a root mean square, over a tenth of the shortest bond from their places in either grain.", "lattice_constants_A": [3.801, 3.801, 3.801], "energy_J_m2": 0.515, "excess_volume_A3_per_A2": 0.12, "repeat's_area_A2": 12.0, "the_boundary's_plane_is": "a mirror", "disturbed_atoms_per_nm2": 25.0, "net_bonds_missing_per_nm2": 8.3, "shortest_distances_A": {"bicrystal": {"Rh–Rh": 2.53}, "bulk": {"Rh–Rh": 2.69}}}, "structure_at_8.35_guests_per_nm2": {"guest's_place_among_the_atoms_between_counted_from_0": 10, "repeat_in_the_plane_A": [[2.6874, 0.0, 0.0], [1.3437, 4.4566, 0.0]], "lower_crystal": {"fills_the_heights_below_A": 2.924, "vectors_A": [[-2.6874, 0.0, 0.0], [1.3437, -4.4566, 0.0], [1.3437, -2.0257, 1.1459]], "atoms_A": [["Rh", 1.342, 0.01, 6.935]]}, "atoms_between_A": [["Rh", 1.341, 1.632, 3.508], ["Rh", 1.341, 4.067, 4.643], ["Rh", 2.685, 2.046, 5.792], ["Rh", 1.341, 0.019, 6.949], ["Rh", 1.341, 2.449, 8.067], ["Rh", 2.684, 0.431, 9.237], ["Rh", 2.684, 2.845, 10.363], ["Rh", 1.34, 0.837, 11.517], ["Rh", 1.341, 3.288, 12.652], ["Rh", 2.68, 1.057, 14.125], ["N", 2.686, 2.918, 14.127], ["Rh", 1.341, 3.295, 15.601], ["Rh", 1.34, 0.846, 16.734], ["Rh", 2.685, 2.854, 17.889], ["Rh", 2.684, 0.44, 19.014], ["Rh", 1.341, 2.46, 20.184], ["Rh", 1.341, 0.03, 21.302], ["Rh", 2.685, 2.057, 22.46], ["Rh", 1.341, 4.079, 23.608], ["Rh", 1.341, 1.646, 24.744]], "upper_crystal": {"fills_the_heights_above_A": 25.328, "vectors_A": [[2.6874, 0.0, 0.0], [-1.3437, 4.4566, 0.0], [-1.3437, 2.0257, 1.1459]], "atoms_A": [["Rh", 1.341, 0.025, 21.317]]}}, "run_times": ["r²SCAN relaxation between two leads, in our DFT code, 2 runs (31 to 32 atoms): 23 to 77 s each on 16 vCPUs (AMD EPYC).", "r²SCAN relaxation of a bicrystal and its third vector, in our DFT code, 2 runs (168 to 169 atoms): 13 to 18 s each on one H200.", "r²SCAN relaxation between two leads, in our DFT code, 2 runs (94 to 218 atoms): 16 to 42 s each on one H200.", "r²SCAN transmission in our DFT code (316 atoms): 467 s on one H200.", "PBEsol transmission in our DFT code (316 atoms): 482 s on one H100.", "LAK transmission in our DFT code (316 atoms): 527 s on one H200.", "r²SCAN transmission in our DFT code, 2 runs (45 to 46 atoms): 530 to 1,876 s each on 16 vCPUs (Intel Xeon).", "PBEsol transmission in our DFT code, 2 runs (45 to 46 atoms): 329 to 1,434 s each on 16 vCPUs (AMD EPYC, Intel Xeon).", "LAK transmission in our DFT code, 2 runs (45 to 46 atoms): 760 to 866 s each on 16 vCPUs (AMD EPYC, Intel Xeon).", "r²SCAN relaxation of a bicrystal and its third vector, in our DFT code, 4 runs (24 to 73 atoms): 20 to 175 s each on 16 vCPUs (AMD EPYC).", "r²SCAN transmission in our DFT code (136 atoms): 1,142 s on 32 vCPUs (AMD EPYC).", "PBEsol transmission in our DFT code (136 atoms): 2,108 s on 32 vCPUs (Intel Xeon).", "LAK transmission in our DFT code (136 atoms): 1,009 s on 32 vCPUs (AMD EPYC)."]}